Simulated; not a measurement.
{"formula": "FeSb2F12", "space_group": "P-1", "property": "electronic permittivity and Born charges", "method": {"name": "HSE06 perturbation theory, with the ions held, on the structure from r²SCAN+U+rVV10 (U = 2.5 eV on Fe), in its magnetic order", "program": "dft", "known_error": "In our tests of HSE06 on 15 magnetic insulators, beside four in which it gave no value or didn't finish, the electronic permittivity was typically 6% from the measured one, and no crystal's mean error was much over 10%, except in two compounds of Eu, whose values were 20 and 51% too high, but no tested crystal was made of layers or chains."}, "notes": ["The indices and the reflectance, at normal incidence, hold well below the gap and above the vibrations, and the polarisability is by Clausius and Mossotti's relation. A single permittivity is a mean over directions, and the single index and the reflectance follow from the mean electronic permittivity. The principal indices are listed lowest first, and the birefringence is their spread.", "Tensors have x along a and y in the plane of a and b, and a Born tensor is that of the atom at its site's listed position, with a row for each direction of the field. An element's sites are numbered in the structure's order.", "The structure's stability wasn't tested in HSE06.", "The values leave out spin–orbit coupling.", "The remaining notes are on the crystal's structure and ground state.", "In our tests on five chlorides and bromides, the gap in r²SCAN with a U was up to 1.5 eV too narrow. We have tested no fluoride, whose gap may be several eV too narrow.", "r²SCAN+U+rVV10 can choose the wrong magnetic order, or give one to a crystal that really has none."], "values": {"electronic_permittivity": 2.17, "refractive_index": 1.47, "principal_refractive_indices": [1.471, 1.474, 1.476], "birefringence": 0.005, "reflectance_below_the_gap": 0.037, "electronic_polarisability_Å3_per_formula_unit": 13.1, "electronic_permittivity_tensor": [[2.17, 0, 0], [0, 2.17, -0.01], [0, -0.01, 2.17]], "born_charges_e": [{"site": "Fe", "mean": 2.4, "tensor": [[2.3, -0.07, -0.19], [0.04, 2.66, 0.02], [0.26, 0.03, 2.25]]}, {"site": "Sb", "mean": 4.25, "tensor": [[4.25, 0.04, 0.13], [-0.06, 4.15, 0.07], [-0.16, 0.05, 4.34]]}, {"site": "F1", "mean": -0.8, "tensor": [[-0.72, 0.05, -0.17], [0.06, -0.67, 0.09], [-0.19, 0.11, -1.0]]}, {"site": "F2", "mean": -1.04, "tensor": [[-0.73, 0.09, 0.09], [0.09, -1.41, -0.58], [0.07, -0.53, -0.98]]}, {"site": "F3", "mean": -1.02, "tensor": [[-1.23, -0.42, 0.4], [-0.37, -0.89, 0.27], [0.35, 0.24, -0.92]]}, {"site": "F4", "mean": -1.01, "tensor": [[-1.07, 0.31, -0.41], [0.3, -0.86, 0.29], [-0.37, 0.28, -1.09]]}, {"site": "F5", "mean": -0.8, "tensor": [[-0.73, 0.15, 0.08], [0.16, -0.86, -0.13], [0.13, -0.18, -0.81]]}, {"site": "F6", "mean": -0.79, "tensor": [[-0.92, -0.18, -0.02], [-0.19, -0.79, -0.03], [0.03, 0.01, -0.65]]}]}, "structure": {"cell": {"a": 4.954, "b": 5.42, "c": 8.497, "alpha": 74.9, "beta": 90.57, "gamma": 63.67}, "sites": [["Fe", "1a", 0, 0, 0], ["Sb", "2i", 0.2622, 0.5118, 0.7313], ["F", "2i", 0.0329, 0.2579, 0.4511], ["F", "2i", 0.0056, 0.728, 0.8706], ["F", "2i", 0.0637, 0.2715, 0.7947], ["F", "2i", 0.4665, 0.7392, 0.0618], ["F", "2i", 0.464, 0.7404, 0.3708], ["F", "2i", 0.4546, 0.7427, 0.7151]], "relaxed_in": "r²SCAN+U+rVV10 (U = 2.5 eV on Fe)", "starting_structure": "a guess, made by putting other elements into another crystal's structure, and relaxing or resizing it with learned potentials"}, "ground_state": {"method": "r²SCAN+U+rVV10", "program": "dft", "energy_above_hull_meV_per_atom": 0, "magnetic_order": "antiferromagnetic"}, "notes_on_the_results": {"notes": ["Light that passes straight through the layers has indices of 1.473 and 1.475, which differ by 0.001."]}, "run_times": {"this_property": ["HSE06 single point (30 atoms, 12 k-points, spin-polarised): 14 min on 16 vCPUs (Intel Xeon).", "HSE06 DFPT permittivity and Born charges with their ground state (30 atoms, 12 k-points, further k-points of its own for the field's response, spin-polarised): 16 min on 32 vCPUs (Intel Xeon).", "Together these used 12 vCPU-hours."]}}